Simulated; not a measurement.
{"formula": "ScCo2", "space_group": "Fd-3m", "property": "magnetic ground state among collinear orders", "method": {"name": "r²SCAN", "program": "dft", "known_error": "On metals of V to Ni other than oxides and halides in our tests, it told rightly whether a magnet has a net moment or is an antiferromagnet in 82 of 96, made strong magnets' net moments 14% too large on average, and gave moments to 13 of 22 that have no magnetic order."}, "notes": ["The moments are spins alone, and a site's is that within a sphere whose radius is about 0.4 of its atom's shortest bond.", "Moments that are too large can reverse the polarisation's sign, as they do in iron.", "In our tests r²SCAN made most magnetic metals' net moments too large, a few by over half. A weak moment can be several times too large, and even a large one may not be real."], "caution": "Some of these results are doubtful; see the notes after them.", "values": {"magnetic_order": "ferromagnetic", "kind_of_order_is_decided_in_this_method": true, "net_moment_μB_per_formula_unit": 2.1, "magnetisation_T": 0.6, "site_moments_μB": {"Sc": -0.43, "Co": 1.53}, "spin_polarisation_at_fermi_level_percent": -61, "list_of_orders": [{"order": "parallel spins", "energy_meV_per_magnetic_atom": 0}, {"order": "spins opposed in 1/4 of the Co–Co pairs at 2.44 Å and half at 4.22 Å", "energy_meV_per_magnetic_atom": 91}, {"order": "spins opposed in 1/3 of the Co–Co pairs at 2.44 Å and 2/3 at 4.22 Å", "energy_meV_per_magnetic_atom": 125}, {"order": "spins opposed in 2/3 of the Co–Co pairs at 2.44 Å and 2/3 at 4.22 Å (1.0 μB on Co)", "energy_meV_per_magnetic_atom": 179}]}, "structure": {"origin_choice": 2, "cell": {"a": 6.896}, "sites": [["Sc", "8a", 0.125, 0.125, 0.125], ["Co", "16d", 0.5, 0.5, 0.5]], "relaxed_in": "r²SCAN", "starting_structure": "a measured one from the Crystallography Open Database"}, "ground_state": {"method": "r²SCAN", "program": "dft", "energy_above_hull_meV_per_atom": 0}, "notes_on_the_results": {"notes": ["By their coarse meshes of k-points, the list's energies can be several meV off.", "The polarisation is averaged over about 0.1 eV, and is negative since it favours the minority spin.", "In a separate calculation of its elastic constants at 0 K, a strain lowered the structure's energy, so it came out mechanically unstable. These values are for it undistorted.", "This is the lowest state found from seven collinear starts. The list's distances and energies, per Co, are from rougher runs with fewer k-points, on the structure relaxed from parallel spins. With the two compared states relaxed and with the full k-points, the best other state lies 72 meV per Co higher. The list leaves out further states, from +217 up."]}}